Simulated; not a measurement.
{"formula": "Ca6PdAg3", "space_group": "P2_1/m", "property": "relaxed structure and formation energy", "method": {"name": "r²SCAN", "program": "dft", "known_error": "On alloys and other crystals with few anions or none in our tests, it missed measured formation enthalpies by 0.05 eV per atom and volumes by 1.5% on average. Its competing phases and elements may have used any of our builds. Put on one zero, their energies agreed within 0.13 meV per atom in nine of ten, but about one magnetic run in fifty ended in another state."}, "notes": ["A learned potential took the relaxation's first steps, and DFT finished it. No distortion of lower symmetry was looked for, except any that an order of spins or orbitals brings, so the crystal may be unstable against one.", "The hull is built from a list of measured and predicted phases of these elements, in the same method. Most of those were relaxed by a learned potential and then loosely by DFT, which in a few left the potential's cell as it was.", "In our tests the cohesive energies of 22 transition metals missed by 0.4 eV per atom on average, and a compound carries its elements' errors in proportion.", "The states at the Fermi level are averaged over about 0.1 eV.", "A label such as Ca1 counts that element's sites, in the structure's order.", "The formation energy is relative to fcc Ca, fcc Pd (ferromagnetic in r²SCAN, unlike the real metal; the moments lower that metal by about 10 meV per Pd atom) and fcc Ag.", "Our list of phases has no other structure of this formula, so none was compared."], "values": {"formation_energy_eV_per_atom": -0.289, "energy_above_hull_meV_per_atom": 71, "cohesive_energy_eV_per_atom": 2.81, "band_gap_eV": 0.0, "states_at_fermi_level_per_eV_per_atom": 0.59, "unenhanced_sommerfeld_coefficient_mJ_per_K2_per_mol_of_atoms": 1.38, "density_g_per_cm3": 3.77, "volume_Å3_per_atom": 29.57, "magnetic_order": "none", "dimensions_of_bonding": 3, "is_polar": false, "nearest_neighbours_Å": {"Ag–Ag": 2.83, "Pd–Ag": 2.94, "Ca–Pd": 2.98, "Ca–Ag": 2.99}, "neighbours": {"Ca1": "4 Ag (1 at 2.99, 2 at 3.11 and 1 at 3.86 Å) and 5 Ca (2 at 3.67, 1 at 3.88 and 2 at 3.92 Å)", "Ca2": "4 Ag (2 at 3.18, 1 at 3.19 and 1 at 3.52 Å) and 3 Ca at 3.94 Å", "Ca3": "2 Pd at 2.98 Å, 2 Ag at 3.04 Å and 5 Ca (1 at 3.54, 2 at 3.80 and 2 at 3.85 Å)", "Ca4": "2 Pd at 3.04 Å, 5 Ag (2 at 3.07 and 3 at 3.26 Å) and 5 Ca (1 at 3.43, 2 at 3.86 and 2 at 3.94 Å)", "Ca5": "4 Ag (2 at 3.07, 1 at 3.24 and 1 at 3.47 Å), 1 Pd at 3.19 Å and 5 Ca (2 at 3.85, 2 at 3.86 and 1 at 3.88 Å)", "Ca6": "2 Pd at 2.98 Å, 3 Ag (2 at 3.03 and 1 at 3.11 Å) and 6 Ca at 3.43 to 3.80 Å", "Pd": "1 Ag at 2.94 Å and 7 Ca (4 at 2.98, 2 at 3.04 and 1 at 3.19 Å)", "Ag1": "1 Pd at 2.94 Å and 8 Ca (7 at 3.03 to 3.26 and 1 at 3.86 Å)", "Ag2": "2 Ag at 2.83 Å and 7 Ca at 3.07 to 3.52 Å", "Ag3": "7 Ca at 2.99 to 3.24 Å"}, "lowest_mixture_of_other_formulas": [{"formula": "Ca5Ag3", "space_group": "I4/mcm", "share_of_atoms": 0.4, "formation_energy_eV_per_atom": -0.257, "structure_is_from": "the Materials Project"}, {"formula": "Ca5Pd2Ag", "space_group": "I4/mcm", "share_of_atoms": 0.4, "formation_energy_eV_per_atom": -0.491, "structure_is_from": "Alexandria"}, {"formula": "CaAg", "space_group": "Cmcm", "share_of_atoms": 0.2, "formation_energy_eV_per_atom": -0.306, "structure_is_from": "the Materials Project"}], "energy_above_that_mixture_meV_per_atom": 71}, "structure": {"cell": {"a": 11.24, "b": 4.166, "c": 13.506, "beta": 110.79}, "sites": [["Ca", "2e", 0.0182, 0.25, 0.3833], ["Ca", "2e", 0.0772, 0.25, 0.9052], ["Ca", "2e", 0.407, 0.25, 0.5765], ["Ca", "2e", 0.6495, 0.25, 0.8876], ["Ca", "2e", 0.6594, 0.25, 0.2094], ["Ca", "2e", 0.744, 0.25, 0.6724], ["Pd", "2e", 0.4229, 0.25, 0.2872], ["Ag", "2e", 0.1508, 0.25, 0.1558], ["Ag", "2e", 0.4088, 0.25, 0.9686], ["Ag", "2e", 0.8026, 0.25, 0.464]], "relaxed_in": "r²SCAN", "before_relaxation": {"source": "a calculated one from the Alexandria database", "space_group": "P2_1/m", "cell": {"a": 11.28, "b": 4.237, "c": 13.31, "beta": 110.28}, "sites": [["Ca", "2e", 0.0191, 0.25, 0.3795], ["Ca", "2e", 0.0807, 0.25, 0.9048], ["Ca", "2e", 0.4067, 0.25, 0.5725], ["Ca", "2e", 0.6491, 0.25, 0.8862], ["Ca", "2e", 0.6561, 0.25, 0.2091], ["Ca", "2e", 0.7446, 0.25, 0.6713], ["Pd", "2e", 0.4233, 0.25, 0.2936], ["Ag", "2e", 0.1452, 0.25, 0.1566], ["Ag", "2e", 0.4074, 0.25, 0.9689], ["Ag", "2e", 0.8044, 0.25, 0.4627]]}}, "notes_on_the_results": {"notes": ["No lower state came from starting with parallel or opposed spins."]}, "run_times": {"relaxation_and_ground_state": ["The learned potential PET-MAD, first guess at the structure, which DFT may not use (20 atoms): 11 s on 4 vCPUs (AMD EPYC).", "r²SCAN single point (20 atoms, 18 k-points, spin-polarised): 2.1 min on 4 vCPUs (Intel Xeon).", "r²SCAN single point, 14 runs (20 atoms): from 12 s (60 k-points, light settings) to 2.3 min (60 k-points, spin-polarised, light settings) on 16 vCPUs (Intel Xeon), summing to 13 min.", "r²SCAN relaxation (20 atoms, 72 k-points, 5 steps): 36 s on 16 vCPUs (Intel Xeon).", "r²SCAN single point with band energies (20 atoms, 80 k-points, bands at 138 k-points): 64 s on 16 vCPUs (Intel Xeon).", "Together these used 4.1 vCPU-hours."]}}